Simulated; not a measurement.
{"formula": "MnGa4", "space_group": "Im-3m", "property": "sound speeds, the Debye temperature, and rough estimates of the thermal conductivity", "method": {"name": "Christoffel's equation for sound, starting from the crystal as relaxed in r²SCAN+D3", "program": "dft", "run_in": "r²SCAN+D3", "by_quantity": ["Debye temperature, longitudinal speed of sound, transverse speed of sound: r²SCAN+D3, from the elastic constants"], "in_general": "The elastic constants, from strained cells in the ground state's own method, give the speeds and the Debye temperature. Cahill's model gives the conductivity of a glass, and Slack's formula a rough one for the crystal, with no scattering calculated and the anharmonicity guessed from Poisson's ratio. In our test on 51 measured crystals, with r²SCAN's elastic constants, Slack's was typically off by a factor of 2.6, either way. The ground state's own program gives the stresses. Our own scripts fit the elastic constants to them, and apply the published formulas."}, "structure": {"cell": {"a": 5.54}, "sites": [["Mn", "2a", 0, 0, 0], ["Ga", "8c", 0.25, 0.25, 0.25]], "relaxed_in": "r²SCAN+D3", "starting_structure": "a calculated one from the Materials Project"}, "values": {"longitudinal_sound_speed_of_a_polycrystal_in_km/s": 5.36, "shear_sound_speed_of_a_polycrystal_in_km/s": 3.28, "Debye_mean_of_the_sound_speeds_in_km/s": 3.62, "highest_sound_speed_in_any_direction_in_km/s": 5.47, "lowest_sound_speed_in_any_direction_in_km/s": 3.1, "acoustic_impedance_of_a_polycrystal_in_MRayl": 34.9, "Debye_temperature_from_the_elastic_constants_in_K": 419, "least_lattice_thermal_conductivity_at_300_K_by_Cahill's_model_in_W/(m_K)": 0.9, "lattice_thermal_conductivity_at_300_K_by_Slack's_formula_in_W/(m_K)": null}, "notes_on_the_results": {"notes": ["Sound, from the elastic constants by the DFT code's r²SCAN+D3: in a polycrystal 5.36 km/s lengthwise and 3.28 in shear, from a bulk modulus of 93.4 GPa, a shear modulus of 70.3 GPa and a density of 6.52 g/cm³. Its acoustic impedance is 34.9 MRayl.", "The three waves' speeds in km/s are 5.21, 3.41 and 3.41 along a. Over all directions they range from 3.10 to 5.47.", "Debye temperature: 419 K, from a mean speed of 3.62 km/s, which is over the single crystal's directions and weights the slowest waves most.", "Cahill's model gives 0.90 W/(m K) at 300 K for the conductivity that its lattice would have as a glass, which is roughly the least that it could have.", "In r²SCAN+D3 it is a metal, whose electrons carry and scatter heat, so Slack's estimate is left out."]}, "run_times": {"this_calculation": ["r²SCAN+D3 relaxation in a fixed cell for the elastic constants, 3 runs (10 atoms, 12×12×12 k-mesh, spin-polarised, 1 step): 62 s to 1.7 min each on 16 vCPUs, summing to 4.1 min."]}}